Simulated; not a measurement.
{"formula": "SrCaIn4O8", "space_group": "R3m", "property": "effective masses", "method": {"name": "r²SCAN without spin–orbit coupling or phonons, as the bare bands' conductivity masses, averaged over each edge's carriers at 300 K", "program": "The DFT code and BoltzTraP2 26.3.1"}, "notes": ["A carrier's mass is the harmonic mean over directions.", "The distance to the next band is the least at one k-point, among the states within 0.1 eV of the edge.", "Coordinates of k are in the reciprocal axes of the conventional cell.", "The remaining notes are on the crystal's structure and ground state.", "The gap of an oxide of Zn, Cd, In or tetravalent Sn in r²SCAN is often half the real one."], "caution": "Some of these results are doubtful; see the notes after them.", "values": {"electron_mass_mₑ": 0.24, "electron_masses_by_direction_mₑ": {"in the ab plane": 0.25, "along c": 0.23}, "electron_density_of_states_mass_mₑ": 0.23, "effective_density_of_conduction_states_at_300_K_per_cm3": 2.9e+18, "conduction_bottom_at": "Γ", "distance_to_the_next_conduction_band_eV": 4.0, "hole_mass_mₑ": 8.0, "hole_masses_by_direction_mₑ": {"in the ab plane": 8.9, "along c": 6.6}, "hole_density_of_states_mass_mₑ": 17, "effective_density_of_valence_states_at_300_K_per_cm3": 1.8e+21, "valence_top_at": "zone-boundary point k = (0, 0.5, 1)", "distance_to_the_next_valence_band_eV": 0.0}, "structure": {"cell": {"a": 6.607, "c": 16.298}, "sites": [["Sr", "3a", 0, 0, 0], ["Ca", "3a", 0, 0, 0.3765], ["In", "3a", 0, 0, 0.7591], ["In", "9b", 0.1633, 0.8367, 0.2121], ["O", "3a", 0, 0, 0.1429], ["O", "3a", 0, 0, 0.6235], ["O", "9b", 0.1592, 0.8408, 0.4697], ["O", "9b", 0.1865, 0.8135, 0.9494]], "relaxed_in": "r²SCAN", "starting_structure": "a calculated one from the Alexandria database"}, "ground_state": {"method": "r²SCAN", "program": "dft", "energy_above_hull_meV_per_atom": 104, "magnetic_order": "none"}, "notes_on_the_results": {"notes": ["HSE06 puts the valence top near k = (0, 0.36, 1.5), so the holes' masses may differ from these.", "The gap of these bands, 1.26 eV, is well under HSE06's with spin–orbit coupling, 2.22, so a light band's mass is probably too light."], "on_the_method": {"known_error": "We have no test on bands as narrow as its holes', whose masses depend strongly on the functional, and whose real carriers often hop as small polarons."}}, "run_times": {"this_property": ["r²SCAN single point with band energies, 4 runs (14 atoms, 4×4×4 k-mesh): from 12 s (bands at 1 k-point) to 22 s (bands at 34 k-points) on 4 vCPUs (AMD EPYC), summing to 75 s.", "r²SCAN single point with band energies, 3 runs (14 atoms, 4×4×4 k-mesh): from 17 s to 28 s (both of those: bands at 320 k-points) on 16 vCPUs (AMD EPYC), summing to 63 s.", "BoltzTraP2, band interpolation and Boltzmann transport (14 atoms, 8 bands, 306 irreducible k-points): 25 s on 4 vCPUs (AMD EPYC).", "Together these used 23 vCPU-minutes."]}}